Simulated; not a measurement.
{"material": "amorphous SiO₂/largely crystalline HfO₂ with an oxide layer of 50% B and 50% In", "family": "dipole layers between amorphous silica and largely crystalline hafnia", "design": {"dopant": "B", "codopant": "In", "share": 50}, "added_cations_1e14_per_cm2": {"B": 3.63, "In": 3.63}, "method": "Learned potentials made this structure. NEP89 quenched the two films, and PET-MAD relaxed them, and then, with every mass set to 25 u, melted the middle of the stack at 5000 K, held it at 3200 K for 4.5 ps, cooled it to 1400 K in 9 ps and then to 100 K, and relaxed it. r²SCAN at 500 eV (PAW, Γ point, dipole correction) then relaxed it for up to 12 steps, towards 0.12 eV/Å. Atoms tagged 0 stayed where the potentials put them, and those tagged 2 moved as one body. The undoped stacks' and crystalline oxides' values were calculated beforehand in the DFT code, with the same PAW files. A threshold shift is the vacuum step of a blank, which is the same stack with a layer of HfO₂, less this stack's.", "check_against_measurements": "This method missed its check: for six elements, differences between mean shifts were 0.32 V off, where 0.25 was allowed and predicting no change gives 0.44. That supports a large change's direction, and not its size. The other quantities are unchecked. No measured shift was compared for B. No measured shift was compared for In.", "limits": "There is no silicon channel, gate metal or fixed charge, and the layer was put at the interface by hand. The potentials have no explicit long-range electrostatics. PET-MAD's energies favour large dipoles more than r²SCAN's do, so it probably exaggerates differences between layers. The slab's free faces can set its gap. The melt's height is fixed by an assumed volume for each oxide, which the added thickness mostly repeats.", "note": "This is one small glass. Its step scatters from glass to glass by 0.6 to 1.2 V, depending on the layer, so only the mean of many is a prediction. A state's shares are as the DFT code divides it among the atoms, and another division would give other shares.", "zero_of_the_shifts": "The blank only adds HfO₂ to HfO₂, which should shift nothing, yet its vacuum step lies 0.26 ± 0.05 V from that of the stack with no layer, for an unknown cause. So the zero of these shifts is unsure by about that much, and those from the blank were mostly more negative than the measured ones. This layer's mean shift is negative from the blank and positive from the stack with no layer, so the calculation doesn't show which way it moves a threshold.", "threshold_shift_of_all_cells_V": {"mean": -0.071, "standard_error": 0.074, "cells": 126, "mean_from_the_stack_with_no_layer": 0.189}, "r2SCAN": {"vacuum_step_hafnia_less_silica_eV": -2.288, "slab_gap_eV": 3.142, "highest_filled_state_shares": {"O": 0.95, "Si": 0.03, "Hf": 0.0, "In": 0.01, "B": 0.0}, "lowest_empty_state_shares": {"O": 0.5, "Si": 0.02, "Hf": 0.06, "In": 0.4, "B": 0.02}, "threshold_shift_V": 0.344, "largest_force_left_eV_per_angstrom": 0.914, "dopants": {"B": {"effective_coordination_number": 3.11, "oxygen_bond_angstrom": 1.383, "share_of_its_oxygens_on_Si": 0.23, "share_of_its_oxygens_on_Hf": 0.38}, "In": {"effective_coordination_number": 4.1, "oxygen_bond_angstrom": 2.075, "share_of_its_oxygens_on_Si": 0.4, "share_of_its_oxygens_on_Hf": 0.33}}, "Si_O_Si_bridges": 44, "oxygens_on_one_Si": 8, "O_O_bonds": 0}, "structure_from_the_learned_potentials": {"cell_angstrom": [10.5, 10.5, 29.0], "elements": "O O O O O Si Si O Si Si Si Si O O O O O O Si O O O Si O Si Si O Si Si O O O O O O Si O O O O Si O O O O Si Si Si O O O Si Si Si O O O O O O O Si O O O Si O O Si Si O O Hf Hf O Hf Hf O Hf O O O O O Hf O O O O Hf O O Hf Hf Hf Hf Hf O Hf O O Hf Hf O O O O O O O O Hf O O Hf O Hf O O O O O Hf O O Hf O O O O O Hf O O O O Hf O Hf O O O Hf O In O O O In B O O O O In O O In O B O B O B", "tags": "11100010101011010011110001001100010111001110101101010011110111000111000021212112221112111112212111112221211122222222222121111112212221112112122211111111111111111111", "positions_angstrom": [[7.535, 0.004, 10.437], [1.249, 7.773, 9.786], [9.211, 8.588, 12.531], [3.056, 2.138, 5.429], [9.836, 2.84, 7.722], [6.588, 8.017, 8.679], [9.113, 7.001, 12.194], [6.633, 6.939, 7.475], [2.774, 8.217, 9.507], [5.746, 5.693, 6.987], [5.868, 3.201, 11.529], [9.728, 3.36, 6.168], [9.964, 9.53, 10.253], [3.92, 1.363, 17.662], [7.892, 8.933, 8.524], [2.279, 10.401, 15.895], [4.562, 0.267, 6.597], [6.863, 2.815, 7.662], [6.299, 5.739, 12.952], [3.393, 8.822, 13.793], [7.307, 2.706, 12.053], [6.381, 8.108, 10.35], [1.737, 2.535, 6.263], [1.404, 1.349, 7.339], [3.181, 6.99, 6.842], [0.498, 6.365, 10.066], [0.522, 5.616, 8.671], [4.098, 9.515, 7.463], [10.328, 9.511, 11.823], [4.929, 9.818, 15.675], [2.936, 9.624, 8.615], [5.341, 8.984, 8.352], [10.031, 4.957, 6.293], [10.468, 0.578, 12.223], [1.696, 6.51, 6.441], [1.056, 1.549, 11.425], [1.246, 8.895, 12.272], [2.394, 6.68, 13.023], [3.284, 7.019, 8.477], [5.412, 4.876, 8.348], [3.535, 10.076, 14.841], [0.556, 1.76, 9.872], [5.693, 4.798, 11.791], [1.871, 3.975, 7.032], [2.54, 0.868, 11.388], [6.883, 3.196, 6.067], [1.175, 5.663, 12.803], [3.996, 0.971, 12.12], [3.531, 8.483, 6.34], [7.502, 4.257, 18.216], [0.426, 2.668, 5.307], [2.663, 8.158, 12.489], [5.512, 3.273, 8.462], [0.095, 1.511, 8.295], [9.513, 6.717, 10.63], [5.281, 6.752, 13.596], [1.191, 5.406, 11.181], [10.189, 6.248, 13.133], [6.562, 4.777, 5.938], [4.974, 10.487, 11.259], [1.149, 2.806, 12.406], [8.693, 10.012, 9.377], [9.449, 0.382, 8.197], [4.343, 6.039, 6.262], [8.344, 2.953, 5.46], [6.372, 9.587, 11.212], [5.706, 2.85, 9.962], [3.416, 8.214, 11.025], [0.892, 5.282, 7.133], [4.426, 1.811, 6.22], [4.299, 2.592, 7.643], [5.72, 2.302, 5.372], [7.425, 1.696, 23.263], [0.446, 2.684, 19.531], [2.172, 0.553, 23.682], [0.435, 7.953, 19.563], [3.924, 1.703, 23.262], [5.667, 9.374, 19.97], [9.218, 0.026, 18.304], [2.169, 5.807, 23.69], [0.422, 2.956, 21.684], [9.172, 8.246, 23.632], [5.713, 6.822, 19.818], [10.154, 2.783, 14.335], [3.923, 2.669, 19.5], [5.677, 0.553, 23.686], [1.886, 2.448, 14.86], [3.661, 3.934, 17.87], [0.542, 1.34, 17.787], [7.429, 2.792, 19.529], [5.675, 1.527, 19.578], [0.42, 5.482, 21.875], [3.92, 6.957, 23.26], [2.195, 0.007, 18.21], [9.173, 9.614, 22.153], [5.666, 5.411, 18.226], [7.384, 8.004, 19.543], [5.565, 4.057, 19.911], [9.36, 5.327, 18.232], [0.609, 6.564, 18.045], [9.17, 5.805, 23.693], [0.421, 1.699, 23.263], [5.673, 9.618, 22.157], [2.222, 1.506, 19.656], [5.672, 5.809, 23.689], [2.135, 9.336, 19.961], [7.424, 9.486, 18.116], [3.78, 0.76, 13.754], [7.424, 0.231, 21.865], [5.671, 2.995, 23.637], [9.173, 2.991, 23.645], [2.171, 9.62, 22.154], [2.169, 8.248, 23.626], [0.421, 8.208, 21.673], [7.423, 6.954, 23.262], [0.421, 0.235, 21.867], [9.172, 4.364, 22.17], [7.431, 2.954, 21.684], [5.668, 8.249, 23.632], [3.922, 9.339, 18.145], [3.923, 8.209, 21.674], [9.102, 6.827, 19.584], [2.182, 5.405, 18.523], [2.196, 4.042, 20.045], [0.404, 9.349, 18.05], [5.611, 0.018, 18.201], [0.501, 4.056, 18.054], [7.427, 8.203, 21.676], [3.921, 5.481, 21.877], [9.158, 1.56, 19.596], [3.925, 0.235, 21.87], [5.672, 4.369, 22.167], [2.174, 2.994, 23.637], [7.409, 2.246, 15.452], [9.253, 4.027, 20.031], [5.725, 5.13, 16.28], [0.42, 6.956, 23.259], [2.189, 6.806, 19.987], [3.941, 7.917, 19.607], [9.171, 0.548, 23.683], [9.191, 9.318, 20.011], [7.424, 5.481, 21.876], [2.169, 4.367, 22.166], [3.924, 2.956, 21.68], [0.417, 1.273, 15.64], [7.069, 6.906, 17.749], [3.86, 6.491, 18.089], [7.352, 1.441, 17.682], [3.57, 2.745, 16.014], [7.802, 6.919, 16.484], [6.68, 9.379, 12.756], [1.382, 4.538, 13.912], [7.67, 6.405, 12.454], [4.944, 3.452, 14.783], [8.215, 3.065, 13.777], [9.004, 0.594, 16.24], [8.828, 6.02, 16.47], [6.019, 8.474, 14.418], [6.837, 4.72, 14.202], [7.907, 1.479, 16.378], [4.578, 2.464, 12.145], [1.036, 3.19, 13.794], [7.552, 7.814, 15.55], [5.8, 4.411, 15.157]]}, "structure_after_r2SCAN": {"cell_angstrom": [10.5, 10.5, 29.0], "elements": "O O O O O Si Si O Si Si Si Si O O O O O O Si O O O Si O Si Si O Si Si O O O O O O Si O O O O Si O O O O Si Si Si O O O Si Si Si O O O O O O O Si O O O Si O O Si Si O O Hf Hf O Hf Hf O Hf O O O O O Hf O O O O Hf O O Hf Hf Hf Hf Hf O Hf O O Hf Hf O O O O O O O O Hf O O Hf O Hf O O O O O Hf O O Hf O O O O O Hf O O O O Hf O Hf O O O Hf O In O O O In B O O O O In O O In O B O B O B", "tags": "11100010101011010011110001001100010111001110101101010011110111000111000021212112221112111112212111112221211122222222222121111112212221112112122211111111111111111111", "positions_angstrom": [[7.406, 0.11, 10.297], [1.164, 7.87, 9.633], [9.356, 8.473, 12.646], [3.056, 2.138, 5.429], [9.836, 2.84, 7.722], [6.588, 8.017, 8.679], [9.082, 6.949, 12.145], [6.633, 6.939, 7.475], [2.725, 8.212, 9.442], [5.746, 5.693, 6.987], [5.926, 3.259, 11.42], [9.728, 3.36, 6.168], [9.802, 9.61, 10.362], [3.6, 1.082, 17.138], [7.892, 8.933, 8.524], [2.089, 10.138, 15.462], [4.562, 0.267, 6.597], [6.863, 2.815, 7.662], [6.138, 5.844, 12.533], [3.52, 8.884, 13.468], [7.362, 2.98, 12.007], [6.371, 8.143, 10.35], [1.737, 2.535, 6.263], [1.404, 1.349, 7.339], [3.181, 6.99, 6.842], [0.494, 6.448, 10.008], [0.522, 5.616, 8.671], [4.098, 9.515, 7.463], [10.322, 9.499, 11.861], [4.882, 9.646, 15.482], [2.936, 9.624, 8.615], [5.341, 8.984, 8.352], [10.031, 4.957, 6.293], [10.483, 0.562, 12.38], [1.696, 6.51, 6.441], [0.988, 1.594, 11.433], [1.308, 8.976, 12.072], [2.148, 6.819, 13.168], [3.284, 7.019, 8.477], [5.412, 4.876, 8.348], [3.489, 9.975, 14.641], [0.528, 1.66, 9.878], [5.613, 4.857, 11.387], [1.871, 3.975, 7.032], [2.514, 1.05, 11.498], [6.883, 3.196, 6.067], [1.121, 5.655, 12.78], [4.02, 1.062, 12.106], [3.531, 8.483, 6.34], [7.014, 3.883, 17.618], [0.426, 2.668, 5.307], [2.641, 8.112, 12.359], [5.512, 3.273, 8.462], [0.095, 1.511, 8.295], [9.521, 6.781, 10.589], [5.124, 6.935, 13.036], [1.267, 5.599, 11.157], [10.036, 5.976, 13.036], [6.562, 4.777, 5.938], [4.899, 10.481, 11.266], [0.801, 2.958, 12.207], [8.628, 10.069, 9.352], [9.449, 0.382, 8.197], [4.343, 6.039, 6.262], [8.344, 2.953, 5.46], [6.339, 9.66, 11.136], [5.709, 2.735, 9.92], [3.381, 8.052, 10.922], [0.892, 5.282, 7.133], [4.426, 1.811, 6.22], [4.299, 2.592, 7.643], [5.72, 2.302, 5.372], [7.04, 1.321, 22.645], [0.072, 2.326, 18.9], [1.787, 0.177, 23.065], [0.031, 7.595, 18.948], [3.539, 1.328, 22.645], [5.315, 8.999, 19.378], [8.867, -0.31, 17.654], [1.784, 5.431, 23.073], [0.036, 2.581, 21.066], [8.787, 7.871, 23.014], [5.384, 6.5, 19.103], [10.039, 3.025, 14.266], [3.562, 2.342, 18.916], [5.291, 0.177, 23.068], [1.654, 2.2, 14.415], [3.376, 3.672, 17.319], [0.162, 1.007, 17.163], [7.026, 2.413, 18.917], [5.317, 1.191, 19.04], [0.034, 5.106, 21.258], [3.534, 6.581, 22.643], [1.812, -0.313, 17.616], [8.787, 9.239, 21.536], [5.247, 5.082, 17.652], [7.077, 7.666, 18.928], [5.167, 3.725, 19.357], [8.91, 4.957, 17.686], [0.121, 6.215, 17.42], [8.784, 5.429, 23.076], [0.036, 1.324, 22.646], [5.288, 9.242, 21.54], [1.842, 1.174, 19.06], [5.286, 5.433, 23.072], [1.75, 8.968, 19.363], [7.071, 9.126, 17.498], [3.861, 0.811, 13.772], [7.039, -0.144, 21.248], [5.286, 2.619, 23.02], [8.788, 2.616, 23.028], [1.786, 9.245, 21.536], [1.783, 7.872, 23.008], [0.036, 7.832, 21.056], [7.037, 6.578, 22.645], [0.036, -0.141, 21.25], [8.786, 3.988, 21.553], [7.046, 2.579, 21.067], [5.283, 7.873, 23.014], [3.538, 9.029, 17.592], [3.537, 7.833, 21.056], [8.751, 6.443, 19.112], [1.752, 5.075, 17.898], [1.811, 3.709, 19.419], [0.037, 9.008, 17.441], [5.263, -0.318, 17.629], [0.102, 3.706, 17.457], [7.041, 7.828, 21.058], [3.536, 5.105, 21.26], [8.78, 1.204, 18.969], [3.54, -0.141, 21.252], [5.287, 3.993, 21.55], [1.788, 2.618, 23.02], [7.365, 2.285, 15.022], [8.844, 3.685, 19.389], [5.24, 5.397, 15.746], [0.035, 6.58, 22.642], [1.744, 6.448, 19.368], [3.528, 7.594, 18.992], [8.785, 0.172, 23.066], [8.81, 8.973, 19.385], [7.038, 5.105, 21.259], [1.784, 3.992, 21.549], [3.538, 2.581, 21.063], [-0.006, 1.11, 14.973], [7.052, 6.464, 17.174], [3.415, 6.182, 17.543], [6.97, 1.112, 17.074], [3.366, 2.461, 15.47], [7.59, 6.438, 15.836], [6.813, 9.505, 12.649], [1.479, 4.482, 13.81], [7.596, 6.424, 12.244], [4.837, 3.381, 14.593], [8.181, 3.608, 13.766], [8.63, 0.314, 15.618], [8.375, 5.298, 15.731], [6.006, 8.406, 14.121], [6.451, 4.849, 13.822], [7.611, 1.295, 15.812], [4.671, 2.514, 12.13], [0.867, 3.218, 13.632], [7.558, 7.458, 15.0], [5.438, 4.527, 14.758]]}, "run_times": ["melt and quench of 2 cells with the learned potential PET-MAD, 64 runs (164 atoms): 2,041 to 6,182 s each on 4 vCPUs (AMD EPYC, Intel Xeon).", "r²SCAN relaxation, 128 runs (164 atoms): 115 to 1,090 s each on 16 vCPUs (AMD EPYC, Intel Xeon).", "HSE06 single point, 4 runs (164 atoms): 442 to 849 s each on 16 vCPUs (AMD EPYC, Intel Xeon)."]}